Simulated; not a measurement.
{"formula": "Cs2TlBiBr6", "space_group": "P2_1/c", "property": "relaxed structure and formation energy", "method": {"name": "r²SCAN+rVV10", "program": "dft"}, "notes": ["A learned potential took the relaxation's first steps, and DFT finished it. No distortion of lower symmetry was looked for, except any that an order of spins or orbitals brings, so the crystal may be unstable against one.", "The values with spin–orbit coupling rest on a further run, with no atom moved. All the others leave it out. In our tests on four compounds of Pb, formation energies lay 0.12 eV per atom below measured enthalpies on average without the coupling, and 0.03 below with it.", "The hull is built from a list of measured and predicted phases of these elements, in the same method. Most of those were relaxed by a learned potential and then loosely by DFT, which in a few left the potential's cell as it was.", "Without spin–orbit coupling, which lowers free atoms of Tl, Pb, Bi and Po, the cohesive energy is too high.", "A label such as Br1 counts that element's sites, in the structure's order.", "The formation energy is relative to bcc Cs, hcp Tl, rhombohedral Bi and solid Br₂.", "Without spin–orbit coupling, the gap in r²SCAN+rVV10 of a compound of Pb, Bi or Po can be far wider than the real one, as it is in PbTe and Bi₂Te₃.", "With spin–orbit coupling a gap in r²SCAN+rVV10 is usually too narrow, so it needn't be nearer the real one than the gap without."], "caution": "Some of these results are doubtful; see the notes after them.", "structure": {"cell": {"a": 7.766, "b": 8.661, "c": 14.064, "beta": 122.9}, "sites": [["Cs", "4e", 0.2177, 0.0821, 0.7536], ["Tl", "2a", 0, 0, 0], ["Bi", "2d", 0.5, 0, 0.5], ["Br", "4e", 0.1545, 0.173, 0.4634], ["Br", "4e", 0.2929, 0.7115, 0.4633], ["Br", "4e", 0.3362, 0.0097, 0.2626]], "relaxed_in": "r²SCAN+rVV10", "before_relaxation": {"source": "a calculated one from the Alexandria database", "space_group": "P2_1/c", "cell": {"a": 8.301, "b": 8.683, "c": 14.569, "beta": 124.68}, "sites": [["Cs", "4e", 0.2305, 0.0656, 0.7507], ["Tl", "2a", 0, 0, 0], ["Bi", "2d", 0.5, 0, 0.5], ["Br", "4e", 0.1755, 0.1862, 0.4588], ["Br", "4e", 0.2749, 0.7215, 0.4577], ["Br", "4e", 0.3476, 0.0177, 0.2659]]}}, "values": {"formation_energy_eV_per_atom": -1.383, "energy_above_hull_meV_per_atom": 18, "cohesive_energy_eV_per_atom": 2.92, "band_gap_eV": 2.27, "gap_is_direct": true, "least_direct_gap_eV": 2.27, "density_g_per_cm3": 4.84, "volume_Å3_per_atom": 39.71, "magnetic_order": "none", "formation_energy_with_spin_orbit_eV_per_atom": -1.329, "band_gap_with_spin_orbit_eV": 1.19, "least_direct_gap_with_spin_orbit_eV": 1.19, "dimensions_of_bonding": 3, "is_polar": false, "nearest_neighbours_Å": {"Bi–Br": 2.86, "Tl–Br": 3.16, "Cs–Br": 3.6}, "neighbours": {"Cs": "9 Br at 3.60 to 4.26 Å", "Tl": "6 Br (2 at 3.16, 2 at 3.17 and 2 at 3.22 Å) [TlBr₆ octahedron, angles 83 to 97°]", "Bi": "6 Br (4 at 2.86 and 2 at 2.87 Å) [BiBr₆ octahedron]", "Br1": "1 Bi at 2.87 Å, 1 Tl at 3.22 Å and 3 Cs (1 at 3.60, 1 at 3.88 and 1 at 3.92 Å)", "Br2": "1 Bi at 2.86 Å, 1 Tl at 3.17 Å (Bi–Br–Tl 149°) and 3 Cs (1 at 3.69, 1 at 3.88 and 1 at 3.89 Å)", "Br3": "1 Bi at 2.86 Å, 1 Tl at 3.16 Å (Bi–Br–Tl 158°) and 3 Cs (1 at 3.64, 1 at 3.68 and 1 at 4.26 Å)"}, "lowest_mixture_of_other_formulas": [{"formula": "Cs3Bi2Br9", "space_group": "P6_3/mmc", "share_of_atoms": 0.467, "formation_energy_eV_per_atom": -1.427, "structure_is_by_analogy": true}, {"formula": "Cs3BiBr6", "space_group": "P4_2/m", "share_of_atoms": 0.333, "formation_energy_eV_per_atom": -1.632, "structure_is_from": "OQMD"}, {"formula": "TlBr", "space_group": "Pm-3m", "share_of_atoms": 0.2, "formation_energy_eV_per_atom": -0.954, "structure_is_from": "the Materials Project"}], "energy_above_that_mixture_meV_per_atom": 18}, "notes_on_the_results": {"notes": ["Through its 6 Br, Tl shares corners with 6 Bi. Through its 6 Br, Bi shares corners with 6 Tl. That count leaves out Cs.", "The Cs₃Bi₂Br₉ in the mixture lies 4 meV per atom below a measured form, which is in space group P-3m1 (COD 2106376).", "Learned potentials relaxed some other structures of this formula and put them higher, and DFT didn't calculate them, so one may still be lower.", "No moments survive from a start with parallel spins.", "The band gap is direct, at Γ."], "on_the_method": {"known_error": "On compounds with a large volume per atom in our tests, it missed measured formation enthalpies by 0.06 eV per atom and volumes by 1.7% on average. Its competing phases and elements may have used any of our builds. Put on one zero, their energies agreed within 0.13 meV per atom in nine of ten, but about one magnetic run in fifty ended in another state."}}, "run_times": {"relaxation_and_ground_state": ["The learned potential PET-MAD, first guess at the structure, which DFT may not use (20 atoms): 13 s on 4 vCPUs (AMD EPYC).", "r²SCAN+rVV10 single point (20 atoms, 12 k-points, spin-polarised): 8 s on 16 vCPUs (Intel Xeon).", "r²SCAN+rVV10 single point (20 atoms, 8 k-points): 23 s on 4 vCPUs (Intel Xeon).", "r²SCAN+rVV10 relaxation, 2 runs (20 atoms): 28 s (60 k-points, 2 steps) and 33 s (12 k-points, 7 steps) on 16 vCPUs (Intel Xeon).", "r²SCAN+rVV10 single point with band energies, 2 runs (20 atoms, 12 k-points): 14 s (bands at 12 k-points) and 25 s (bands at 55 k-points) on 16 vCPUs (Intel Xeon).", "r²SCAN+rVV10+SOC single point with band energies, 2 runs (20 atoms, 8 k-points): 31 s (bands at 11 k-points) and 38 s (with a search for the band edges over many further k-points) on 16 vCPUs (Intel Xeon).", "Together these used 50 vCPU-minutes."]}}